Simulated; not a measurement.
{"material": "amorphous SiO₂/largely crystalline HfO₂ with an oxide layer of 50% In and 50% Li", "family": "dipole layers between amorphous silica and largely crystalline hafnia", "design": {"dopant": "Li", "codopant": "In", "share": 50}, "added_cations_1e14_per_cm2": {"In": 3.63, "Li": 3.63}, "method": "Learned potentials made this structure. NEP89 quenched the two films, and PET-MAD relaxed them, and then, with every mass set to 25 u, melted the middle of the stack at 5000 K, held it at 3200 K for 4.5 ps, cooled it to 1400 K in 9 ps and then to 100 K, and relaxed it. r²SCAN at 500 eV (PAW, Γ point, dipole correction) then relaxed it for up to 12 steps, towards 0.12 eV/Å. Atoms tagged 0 stayed where the potentials put them, and those tagged 2 moved as one body. The undoped stacks' and crystalline oxides' values were calculated beforehand in the DFT code, with the same PAW files. A threshold shift is the vacuum step of a blank, which is the same stack with a layer of HfO₂, less this stack's.", "check_against_measurements": "This method missed its check: for six elements, differences between mean shifts were 0.32 V off, where 0.25 was allowed and predicting no change gives 0.44. That supports a large change's direction, and not its size. The other quantities are unchecked. No measured shift was compared for In. No measured shift was compared for Li.", "limits": "There is no silicon channel, gate metal or fixed charge, and the layer was put at the interface by hand. The potentials have no explicit long-range electrostatics. PET-MAD's energies favour large dipoles more than r²SCAN's do, so it probably exaggerates differences between layers. The slab's free faces can set its gap. The melt's height is fixed by an assumed volume for each oxide, which the added thickness mostly repeats.", "note": "This is one small glass. Its step scatters from glass to glass by 0.6 to 1.2 V, depending on the layer, so only the mean of many is a prediction. A state's shares are as the DFT code divides it among the atoms, and another division would give other shares.", "zero_of_the_shifts": "The blank only adds HfO₂ to HfO₂, which should shift nothing, yet its vacuum step lies 0.26 ± 0.05 V from that of the stack with no layer, for an unknown cause. So the zero of these shifts is unsure by about that much, and those from the blank were mostly more negative than the measured ones.", "threshold_shift_of_all_cells_V": {"mean": -0.662, "standard_error": 0.074, "cells": 127, "mean_from_the_stack_with_no_layer": -0.394}, "r2SCAN": {"vacuum_step_hafnia_less_silica_eV": -1.672, "slab_gap_eV": 3.359, "highest_filled_state_shares": {"O": 0.94, "Si": 0.02, "Hf": 0.01, "Li": 0.02, "In": 0.0}, "lowest_empty_state_shares": {"O": 0.54, "Si": 0.02, "Hf": 0.15, "Li": 0.01, "In": 0.28}, "threshold_shift_V": 0.012, "largest_force_left_eV_per_angstrom": 0.136, "dopants": {"In": {"effective_coordination_number": 4.77, "oxygen_bond_angstrom": 2.133, "share_of_its_oxygens_on_Si": 0.25, "share_of_its_oxygens_on_Hf": 0.8}, "Li": {"effective_coordination_number": 3.15, "oxygen_bond_angstrom": 1.959, "share_of_its_oxygens_on_Si": 0.5, "share_of_its_oxygens_on_Hf": 0.67}}, "Si_O_Si_bridges": 40, "oxygens_on_one_Si": 16, "O_O_bonds": 0}, "structure_from_the_learned_potentials": {"cell_angstrom": [10.5, 10.5, 28.0], "elements": "O O O O O O Si O O O O Si O Si O O O O O O Si Si O O O Si O O Si Si O O Si O O O Si Si O O O Si O Si O Si O O O O O Si Si Si O O Si Si O Si O Si O Si O O O Si O O O Si O Hf Hf O O Hf O Hf Hf O O Hf O O Hf O O O O O Hf Hf Hf O O O O O O Hf O Hf O O O Hf O Hf O Hf Hf Hf O O Hf O O O O O O Hf O O O O O O O O Hf O O O Hf Hf O O Hf Hf O O O Li In O In O Li O Li In Li In O O O O", "tags": "0111001010010010101010111001010000101100101101000110011100100100110111011222112211222222211111112221222212221112211111212111122211211221212221111111111111111111", "positions_angstrom": [[5.513, 0.102, 5.444], [9.56, 0.753, 9.748], [9.94, 6.832, 12.262], [6.19, 7.063, 10.382], [1.048, 9.253, 6.207], [4.401, 6.578, 8.332], [4.365, 3.527, 9.559], [0.268, 1.223, 5.403], [5.679, 0.82, 12.401], [9.171, 1.807, 7.389], [7.974, 6.078, 5.274], [1.791, 0.596, 11.839], [6.774, 4.021, 6.253], [9.333, 6.546, 8.016], [8.16, 10.451, 11.917], [2.059, 8.61, 8.521], [9.798, 8.893, 10.601], [5.366, 3.629, 8.334], [9.541, 6.522, 9.628], [2.837, 3.448, 8.894], [5.14, 7.654, 9.271], [8.251, 4.642, 6.053], [4.532, 4.738, 10.606], [6.85, 3.169, 12.193], [0.067, 2.202, 17.676], [6.03, 10.327, 8.458], [4.247, 4.987, 6.29], [6.417, 10.458, 10.01], [10.263, 1.562, 8.541], [2.407, 8.55, 10.071], [8.074, 7.434, 7.462], [4.642, 2.486, 6.035], [9.298, 1.867, 5.769], [9.106, 3.44, 5.331], [0.187, 0.406, 12.186], [2.879, 0.58, 5.943], [6.596, 10.246, 11.603], [10.15, 4.398, 15.002], [4.71, 0.629, 7.917], [7.489, 8.835, 5.348], [5.083, 7.071, 15.123], [4.408, 0.924, 6.327], [4.876, 2.242, 10.427], [3.455, 6.758, 15.067], [7.22, 0.104, 7.404], [5.461, 2.416, 11.951], [5.75, 8.758, 8.221], [9.016, 5.047, 7.442], [2.831, 7.26, 6.387], [1.83, 4.485, 11.158], [2.111, 9.937, 10.77], [1.318, 0.357, 6.323], [1.547, 7.996, 7.114], [1.678, 3.262, 10.081], [0.279, 4.655, 16.561], [1.454, 7.392, 10.745], [7.268, 7.373, 6.028], [4.265, 6.544, 6.71], [6.008, 8.845, 12.223], [5.257, 3.793, 6.722], [1.049, 0.831, 7.86], [5.82, 7.202, 12.004], [5.643, 7.14, 6.068], [7.098, 10.354, 5.792], [1.97, 1.967, 11.029], [3.995, 8.337, 10.204], [0.276, 7.023, 7.396], [9.565, 10.401, 11.116], [4.34, 6.692, 12.35], [0.301, 2.956, 9.257], [8.124, 0.929, 5.131], [10.29, 7.378, 10.8], [8.816, 10.036, 18.984], [0.299, 1.922, 22.439], [0.3, 7.176, 22.437], [5.552, 3.075, 22.86], [3.901, 9.632, 17.324], [2.072, 3.501, 17.353], [9.054, 8.326, 22.862], [9.051, 9.762, 21.333], [2.036, 8.722, 17.521], [0.189, 7.931, 17.237], [2.045, 8.324, 22.863], [7.299, 7.178, 22.442], [7.299, 0.672, 20.852], [3.799, 0.672, 20.85], [2.05, 4.511, 21.34], [5.55, 8.326, 22.869], [9.05, 5.884, 22.81], [6.95, 9.912, 17.126], [9.223, 4.702, 19.211], [5.28, 1.719, 17.941], [3.481, 4.808, 12.314], [3.836, 0.581, 18.782], [8.802, 8.834, 17.274], [7.495, 5.062, 17.201], [7.303, 3.398, 21.046], [3.8, 5.924, 20.855], [0.303, 5.915, 20.857], [6.863, 6.351, 12.93], [0.301, 3.389, 21.048], [3.799, 7.174, 22.441], [5.547, 0.634, 22.807], [2.049, 9.759, 21.332], [2.049, 2.254, 15.681], [0.3, 8.639, 21.039], [2.053, 5.882, 22.811], [5.551, 4.515, 21.336], [5.546, 10.044, 19.343], [0.152, 1.222, 15.952], [5.542, 4.8, 19.187], [5.549, 9.763, 21.338], [9.054, 4.513, 21.339], [7.115, 0.649, 18.697], [8.736, 7.31, 18.754], [8.921, 5.425, 14.807], [9.099, 3.699, 17.573], [2.567, 2.106, 18.575], [2.048, 3.071, 22.868], [4.846, 9.902, 14.935], [3.8, 3.397, 21.051], [4.278, 3.085, 12.852], [2.234, 7.348, 19.023], [3.73, 6.004, 18.607], [1.918, 4.804, 19.0], [9.049, 0.632, 22.806], [3.801, 8.646, 21.052], [0.299, 0.665, 20.854], [3.14, 5.372, 14.316], [9.384, 10.29, 16.045], [7.299, 5.925, 20.858], [7.713, 2.38, 17.841], [7.006, 5.948, 14.986], [9.05, 3.074, 22.865], [5.548, 5.884, 22.81], [5.43, 7.247, 18.161], [7.3, 1.928, 22.435], [7.077, 6.244, 18.767], [7.299, 8.646, 21.051], [2.048, 0.629, 22.804], [3.799, 1.924, 22.436], [5.518, 8.718, 16.424], [2.031, 10.007, 19.124], [1.544, 10.233, 16.145], [2.723, 0.381, 13.113], [7.376, 4.844, 11.712], [0.256, 6.445, 18.837], [9.528, 2.882, 15.218], [3.182, 0.555, 15.123], [7.42, 7.63, 16.172], [4.45, 9.81, 13.081], [2.384, 7.81, 14.35], [7.26, 2.995, 14.017], [5.782, 3.574, 17.196], [0.857, 1.158, 19.14], [1.014, 6.597, 13.477], [0.695, 4.609, 13.837], [3.824, 4.462, 17.192], [3.085, 6.998, 16.676], [6.262, 4.124, 15.204]]}, "structure_after_r2SCAN": {"cell_angstrom": [10.5, 10.5, 28.0], "elements": "O O O O O O Si O O O O Si O Si O O O O O O Si Si O O O Si O O Si Si O O Si O O O Si Si O O O Si O Si O Si O O O O O Si Si Si O O Si Si O Si O Si O Si O O O Si O O O Si O Hf Hf O O Hf O Hf Hf O O Hf O O Hf O O O O O Hf Hf Hf O O O O O O Hf O Hf O O O Hf O Hf O Hf Hf Hf O O Hf O O O O O O Hf O O O O O O O O Hf O O O Hf Hf O O Hf Hf O O O Li In O In O Li O Li In Li In O O O O", "tags": "0111001010010010101010111001010000101100101101000110011100100100110111011222112211222222211111112221222212221112211111212111122211211221212221111111111111111111", "positions_angstrom": [[5.513, 0.102, 5.444], [9.543, 0.761, 9.746], [9.664, 6.686, 12.15], [6.081, 7.172, 10.464], [1.048, 9.253, 6.207], [4.401, 6.578, 8.332], [4.351, 3.597, 9.545], [0.268, 1.223, 5.403], [5.633, 1.001, 12.445], [9.171, 1.807, 7.389], [7.974, 6.078, 5.274], [1.67, 0.662, 11.794], [6.774, 4.021, 6.253], [9.333, 6.546, 8.016], [8.054, 10.551, 11.93], [2.059, 8.61, 8.521], [9.65, 8.91, 10.696], [5.366, 3.629, 8.334], [9.476, 6.553, 9.605], [2.837, 3.448, 8.894], [5.077, 7.692, 9.28], [8.251, 4.642, 6.053], [4.395, 4.876, 10.517], [6.751, 3.396, 12.379], [-0.768, 2.086, 17.594], [6.03, 10.327, 8.458], [4.247, 4.987, 6.29], [6.338, 10.519, 10.022], [10.263, 1.562, 8.541], [2.313, 8.571, 10.09], [8.074, 7.434, 7.462], [4.642, 2.486, 6.035], [9.298, 1.867, 5.769], [9.106, 3.44, 5.331], [0.079, 0.48, 12.189], [2.879, 0.58, 5.943], [6.48, 10.374, 11.625], [9.406, 4.284, 14.986], [4.71, 0.629, 7.917], [7.489, 8.835, 5.348], [4.417, 7.017, 15.18], [4.408, 0.924, 6.327], [4.916, 2.386, 10.468], [2.803, 6.767, 15.034], [7.22, 0.104, 7.404], [5.411, 2.613, 12.009], [5.75, 8.758, 8.221], [9.016, 5.047, 7.442], [2.831, 7.26, 6.387], [1.68, 4.54, 11.085], [1.994, 9.967, 10.767], [1.318, 0.357, 6.323], [1.547, 7.996, 7.114], [1.625, 3.297, 10.02], [-0.522, 4.557, 16.55], [1.317, 7.441, 10.76], [7.268, 7.373, 6.028], [4.265, 6.544, 6.71], [5.82, 9.01, 12.262], [5.257, 3.793, 6.722], [1.049, 0.831, 7.86], [5.599, 7.364, 12.044], [5.643, 7.14, 6.068], [7.098, 10.354, 5.792], [1.894, 2.006, 10.965], [3.907, 8.378, 10.186], [0.276, 7.023, 7.396], [9.459, 10.444, 11.131], [4.102, 6.844, 12.344], [0.267, 2.987, 9.186], [8.124, 0.929, 5.131], [10.16, 7.393, 10.8], [7.974, 10.02, 18.997], [-0.58, 1.863, 22.382], [-0.579, 7.118, 22.38], [4.673, 3.016, 22.804], [3.047, 9.584, 17.234], [1.232, 3.372, 17.343], [8.174, 8.267, 22.805], [8.171, 9.702, 21.276], [1.214, 8.608, 17.425], [-0.64, 7.839, 17.184], [1.166, 8.265, 22.806], [6.42, 7.119, 22.385], [6.42, 0.613, 20.796], [2.92, 0.613, 20.793], [1.171, 4.452, 21.283], [4.671, 8.267, 22.813], [8.171, 5.825, 22.754], [6.197, 9.891, 17.108], [8.364, 4.595, 19.165], [4.408, 1.654, 17.897], [3.338, 4.957, 12.176], [2.953, 0.507, 18.729], [8.025, 8.802, 17.33], [6.74, 5.025, 17.154], [6.424, 3.34, 20.989], [2.921, 5.864, 20.798], [-0.576, 5.856, 20.801], [6.524, 6.536, 13.096], [-0.578, 3.33, 20.991], [2.92, 7.115, 22.385], [4.668, 0.575, 22.75], [1.17, 9.7, 21.275], [1.305, 2.099, 15.71], [-0.58, 8.58, 20.982], [1.173, 5.823, 22.755], [4.672, 4.456, 21.279], [4.675, 9.977, 19.269], [-0.628, 1.119, 15.854], [4.72, 4.738, 19.108], [4.67, 9.704, 21.281], [8.174, 4.454, 21.282], [6.244, 0.615, 18.67], [7.947, 7.264, 18.819], [8.181, 5.288, 14.728], [8.267, 3.594, 17.53], [1.685, 2.032, 18.631], [1.169, 3.012, 22.811], [4.237, 9.847, 14.992], [2.921, 3.338, 20.994], [4.14, 3.277, 12.786], [1.405, 7.262, 18.949], [2.899, 5.92, 18.55], [1.06, 4.727, 18.959], [8.169, 0.573, 22.749], [2.922, 8.587, 20.996], [-0.58, 0.606, 20.797], [2.536, 5.428, 14.13], [8.611, 10.209, 16.05], [6.42, 5.866, 20.801], [6.835, 2.332, 17.792], [6.308, 5.917, 15.078], [8.171, 3.015, 22.808], [4.669, 5.825, 22.753], [4.588, 7.2, 18.189], [6.421, 1.869, 22.378], [6.276, 6.207, 18.708], [6.42, 8.587, 20.994], [1.169, 0.57, 22.747], [2.92, 1.865, 22.379], [4.768, 8.675, 16.492], [1.161, 9.912, 19.026], [0.725, 10.08, 15.997], [2.598, 0.533, 13.081], [7.64, 5.091, 12.29], [-0.567, 6.343, 18.777], [8.707, 2.792, 15.188], [2.445, 0.341, 15.114], [6.66, 7.538, 16.352], [4.352, 10.163, 13.17], [1.746, 7.805, 14.336], [6.874, 3.048, 14.228], [4.934, 3.512, 17.142], [-0.029, 1.049, 19.076], [0.603, 6.298, 13.458], [0.011, 4.394, 13.876], [2.964, 4.355, 17.15], [2.339, 6.898, 16.63], [5.507, 4.109, 15.208]]}, "run_times": ["melt and quench of 2 cells with the learned potential PET-MAD, 64 runs (160 atoms): 4,083 to 8,524 s each on 4 vCPUs (AMD EPYC).", "r²SCAN relaxation, 127 runs (160 atoms): 105 to 904 s each on 16 vCPUs (AMD EPYC, Intel Xeon).", "HSE06 single point, 4 runs (160 atoms): 442 to 1,433 s each on 16 vCPUs (AMD EPYC, Intel Xeon)."]}